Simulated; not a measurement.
{"formula": "Lu2TiO5", "space_group": "Pnma", "property": "orbital make-up of the electronic states", "method": {"name": "r²SCAN, with Löwdin's projections of the states", "program": "our DFT code", "known_error": "In our tests on 61 crystals, our DFT code and VASP agreed within 0.05 eV on a centre and 1 point on a share nine times in ten, but another choice of orbitals often changes a share by 10 to 60% of itself, and typically moves a centre by 0.1 eV, or by 0.3 for an early metal's d and 0.7 for a metal's p."}, "notes": ["Our DFT code projects the states on free atoms' orbitals, made orthogonal by Löwdin's method, and our own script averages over energy, so counts and shares are approximate.", "A shell's centre is the mean energy of the middle 80% of its filled states, over all its element's atoms, and its marks are the means around their 10% and 90% points. Its count includes its share of the bonds, so a formally empty shell has one too.", "What a shell has below the lowest energy that is counted, as in the 2s bands of N, O and F, is left out, so its count can be short.", "Energies are from the valence-band top, and states are counted down to −12 eV. A shell may have gaps between its marks, so its centre is a mean and needn't be a level. Weight in a distant band can pull a mark far out, and the centre too.", "The shares of the highest filled and the lowest empty state are means over any states that are degenerate with them. Those within 0.3 eV can differ, since a flatter band nearby can outweigh that state.", "The rest of the states lies in shells that aren't named, such as most elements' outer s, or in no orbital, as between the atoms. Most metals' empty p shells aren't projected on, so their neighbours' counts and shares take in part of that weight.", "The d shell of Lu is wide enough to take in part of the neighbours' states, so its weight in the filled states can be too high.", "r²SCAN puts Lu's filled 4f levels too high, so their centre is too shallow, and their share of the highest filled states can be too high.", "These states are calculated without spin–orbit coupling, which would split Lu 4f.", "The remaining notes are on the crystal's structure and ground state.", "In a wide-gap oxide of Ti, V, Nb, Ta, Mo or W, the gap in r²SCAN is typically 0 to 15% below the measured edge of absorption, by our tests."], "caution": "The crystal's structure or ground state is in some doubt; see the notes after the results.", "structure": {"cell": {"a": 7.251, "b": 3.573, "c": 15.155}, "sites": [["Lu", "4c", 0.0883, 0.25, 0.0895], ["Lu", "4c", 0.1444, 0.25, 0.7342], ["Ti", "4c", 0.1236, 0.25, 0.426], ["O", "4c", 0.2808, 0.25, 0.3292], ["O", "4c", 0.3472, 0.25, 0.5019], ["O", "4c", 0.3919, 0.25, 0.1493], ["O", "4c", 0.4216, 0.25, 0.9537], ["O", "4c", 0.4146, 0.25, 0.679]], "relaxed_in": "r²SCAN", "starting_structure": "a calculated one from the Materials Project"}, "values": {"filled_shells": {"Lu 5d": {"electrons_per_atom": 1.2, "centre_eV": -2.83, "lower_mark_eV": -4.0, "upper_mark_eV": -1.1}, "Lu 4f": {"electrons_per_atom": 14.0, "centre_eV": -1.78, "lower_mark_eV": -2.3, "upper_mark_eV": -1.2}, "Ti 3d": {"electrons_per_atom": 1.9, "centre_eV": -3.18, "lower_mark_eV": -4.3, "upper_mark_eV": -1.3}, "O 2p": {"electrons_per_atom": 4.9, "centre_eV": -2.23, "lower_mark_eV": -3.9, "upper_mark_eV": -0.5}}, "shares_within_0.3_eV_of_the_valence_band_top_percent": {"O 2p": 78, "Lu 4f": 17, "Lu 5d": 2, "Ti 3d": 1, "the rest": 2}, "shares_within_0.3_eV_of_the_conduction_band_bottom_percent": {"Ti 3d": 86, "O 2p": 9, "Lu 5d": 3, "the rest": 1}, "shares_of_the_highest_filled_state_percent": {"O 2p": 75, "Lu 4f": 21, "the rest": 2}, "shares_of_the_lowest_empty_state_percent": {"Ti 3d": 90, "O 2p": 7, "Lu 5d": 3}}, "ground_state": {"method": "r²SCAN", "program": "our DFT code", "energy_above_hull_meV_per_atom": 15, "magnetic_order": "none"}, "notes_on_the_results": {"notes": ["The remaining notes are on the crystal's structure and ground state.", "The crystal lies 15 meV per atom above another structure of this formula, one from the Materials Project in space group Pnma too but with its atoms arranged differently."]}, "run_times": {"this_property": ["Our DFT code, r²SCAN single point with density of states (32 atoms, 84 k-points, 512-point k-mesh for the density of states): 1.7 min on 16 vCPUs (AMD EPYC)."]}}